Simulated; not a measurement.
{"formula": "Ti2RuIr", "space_group": "Fm-3m", "property": "plasma frequency and Fermi velocity", "method": {"name": "r²SCAN", "program": "The DFT code and BoltzTraP2 26.3.1", "known_error": "In our tests on 28 metals, its plasma frequencies missed the measured ones by 13% in the median and were mostly too high, most of all in the magnets Fe and FeSn, at 1.7 and 2.6 times the measured."}, "notes": ["BoltzTraP2 interpolated the bands from 752 irreducible k-points. The sums over the Fermi surface are at 300 K, without spin–orbit coupling. The plasma frequency is Drude's, unscreened. All electrons are taken to have one mean free path λ, which isn't calculated. Correlations that make electrons heavier are left out.", "These are the figures of the magnetic order that is given, and can change much with that order."], "caution": "The crystal's structure or ground state is in some doubt; see the notes after the results.", "structure": {"cell": {"a": 6.159}, "sites": [["Ti", "8c", 0.25, 0.25, 0.25], ["Ru", "4a", 0, 0, 0], ["Ir", "4b", 0.5, 0.5, 0.5]], "relaxed_in": "r²SCAN", "starting_structure": "a calculated one from the Materials Project"}, "values": {"plasma_frequency_eV": 4.42, "rms_fermi_velocity_1e5_m_per_s": 3.33, "resistivity_times_mean_free_path_1e-16_ohm_m2": 9.56, "spin_polarisation_of_current_percent": 13}, "ground_state": {"method": "r²SCAN", "program": "dft", "energy_above_hull_meV_per_atom": 35, "magnetic_order": "ferromagnetic", "kind_of_order_is_decided_in_this_method": false}, "notes_on_the_results": {"notes": ["The mean plasma frequency is 3.32 eV for the majority spin and 2.92 eV for the minority spin, which add in squares. In these sums the two spins have 0.63 and 0.35 states per eV and atom, with root-mean-square velocities of 3.12 and 3.67 × 10⁵ m/s. With one relaxation time, the current's spin polarisation is 13%, in favour of the majority spin.", "The remaining notes are on the crystal's structure and ground state.", "The magnetic order is undecided, since the lowest states are too close to rank with confidence. DFT often gives a metal weak moments that the real one lacks, so this one's may not be real."]}, "run_times": {"this_property": ["r²SCAN single point with band energies, 6 runs (4 atoms, 15×15×15 k-mesh, spin-polarised): from 18 s (bands at 56 k-points) to 26 s (bands at 320 k-points) on 4 vCPUs (AMD EPYC), summing to 2.2 min.", "r²SCAN single point with band energies (4 atoms, 15×15×15 k-mesh, bands at 752 k-points, spin-polarised): 11 s on 16 vCPUs (AMD EPYC).", "BoltzTraP2, band interpolation and Boltzmann transport, 4 runs (4 atoms, 12 bands): from 12 s (56 irreducible k-points) to 22 s (752 irreducible k-points) on 4 vCPUs (Intel Xeon), summing to 60 s.", "Together these used 16 vCPU-minutes."]}}